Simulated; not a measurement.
{"series": "Ions by the loss of Cl from MoOₙFCl, in the gas", "what_changes": "the number of O ligands, n", "about": "These values are gathered from the members' own records, and the series may have further members that aren't given here. A pair of members is compared in the methods that have both. The methods disagree on it if two put it in opposite orders, each by more than any stated margin, and it's otherwise too close to tell if one is within that margin. Signs are counted likewise. A percentage is null where the mean size is within the margin. Agreement between methods doesn't show that they're right.", "quantities": [{"quantity": "the threshold at 0 K of dissociative attachment, with the electron on what is lost, in eV", "methods_and_checks": ["A threshold is the least energy that an electron has to bring for the parts at rest, with no barrier or resonance calculated, and a negative one means that the step gives out energy. Single points in PySCF, in a triple-zeta basis with diffuse functions (quadruple zeta for CCSD(T)), on ωB97X-D3(BJ) structures, with a shared spin–orbit shift and, unless the value is vertical, zero-point energy. A member may never have been made. Each ion has the lowest form that any start reached. Other isomers weren't searched for, and may lie lower. Thresholds of attachment aren't checked against measurements."], "members": [{"member": "e⁻ + MoFCl → MoF + Cl⁻", "ωB97M-V": 0.51, "PBE0-D3(BJ)": 0.52, "r²SCAN-D4": 0.5, "B2GP-PLYP-D3(BJ)": 0.6, "CCSD(T)": 0.53}, {"member": "e⁻ + MoOFCl → MoOF + Cl⁻", "ωB97M-V": 0.78, "PBE0-D3(BJ)": 0.8, "r²SCAN-D4": 0.83, "B2GP-PLYP-D3(BJ)": 0.86, "CCSD(T)": 0.76}, {"member": "e⁻ + MoO2FCl → MoO2F + Cl⁻", "ωB97M-V": 0.57, "PBE0-D3(BJ)": 0.73, "r²SCAN-D4": 0.86, "B2GP-PLYP-D3(BJ)": 0.88, "CCSD(T)": 0.71}], "agreement": {"margin": 0.05, "all methods": {"on_each_member's_sign": {"agree": 3, "disagree": 0}, "on_each_pair's_order": {"agree": 2, "disagree": 0, "too_close_to_tell": 1}}, "PBE0-D3(BJ) against ωB97M-V": {"on_each_member's_sign": {"agree": 3, "disagree": 0}, "on_each_pair's_order": {"agree": 3, "disagree": 0}, "mean_difference": 0.0633, "mean_absolute_difference_as_percent_of_the_mean_size": 10.2, "mean_absolute_difference_in_changes_between_members_as_percent_of_their_mean_size": 55.6}, "r²SCAN-D4 against ωB97M-V": {"on_each_member's_sign": {"agree": 3, "disagree": 0}, "on_each_pair's_order": {"agree": 2, "disagree": 0, "too_close_to_tell": 1}, "mean_difference": 0.11, "mean_absolute_difference_as_percent_of_the_mean_size": 18.8, "mean_absolute_difference_in_changes_between_members_as_percent_of_their_mean_size": 111.1}, "B2GP-PLYP-D3(BJ) against ωB97M-V": {"on_each_member's_sign": {"agree": 3, "disagree": 0}, "on_each_pair's_order": {"agree": 2, "disagree": 0, "too_close_to_tell": 1}, "mean_difference": 0.16, "mean_absolute_difference_as_percent_of_the_mean_size": 25.8, "mean_absolute_difference_in_changes_between_members_as_percent_of_their_mean_size": 85.2}, "CCSD(T) against ωB97M-V": {"on_each_member's_sign": {"agree": 3, "disagree": 0}, "on_each_pair's_order": {"agree": 2, "disagree": 0, "too_close_to_tell": 1}, "mean_difference": 0.0467, "mean_absolute_difference_as_percent_of_the_mean_size": 9.7, "mean_absolute_difference_in_changes_between_members_as_percent_of_their_mean_size": 59.3}}}, {"quantity": "the threshold at 0 K of dissociative ionisation, in eV", "methods_and_checks": ["A threshold is the least energy that an electron has to bring for the parts at rest, with no barrier or resonance calculated, and a negative one means that the step gives out energy. Single points in PySCF, in a triple-zeta basis with diffuse functions (quadruple zeta for CCSD(T)), on ωB97X-D3(BJ) structures, with a shared spin–orbit shift and, unless the value is vertical, zero-point energy. A member may never have been made. Each ion has the lowest form that any start reached. Other isomers weren't searched for, and may lie lower. The check that follows covers only the members that are marked as within it. On 16 measured thresholds of dissociative ionisation (of halomethanes, three hydrides and three carbonyls), ωB97M-V is off by a mean of 0.25 eV (2.1%), which passes the limit of 3% that was set beforehand, as do its trends."], "members": [{"member": "e⁻ + MoFCl → MoF⁺ + Cl + 2 e⁻", "ωB97M-V": 11.96, "PBE0-D3(BJ)": 12.08, "r²SCAN-D4": 12.33, "B2GP-PLYP-D3(BJ)": 12.01, "CCSD(T)": 12.06}, {"member": "e⁻ + MoOFCl → MoOF⁺ + Cl + 2 e⁻", "ωB97M-V": 12.76, "PBE0-D3(BJ)": 12.85, "r²SCAN-D4": 13.01, "B2GP-PLYP-D3(BJ)": 12.78, "CCSD(T)": 12.82}, {"member": "e⁻ + MoO2FCl → MoO2F⁺ + Cl + 2 e⁻", "ωB97M-V": 13.8, "PBE0-D3(BJ)": 13.85, "r²SCAN-D4": 13.9, "B2GP-PLYP-D3(BJ)": 13.69, "CCSD(T)": 13.75}], "agreement": {"margin": 0.05, "all methods": {"on_each_member's_sign": {"agree": 3, "disagree": 0}, "on_each_pair's_order": {"agree": 3, "disagree": 0}}, "PBE0-D3(BJ) against ωB97M-V": {"on_each_member's_sign": {"agree": 3, "disagree": 0}, "on_each_pair's_order": {"agree": 3, "disagree": 0}, "mean_difference": 0.0867, "mean_absolute_difference_as_percent_of_the_mean_size": 0.7, "mean_absolute_difference_in_changes_between_members_as_percent_of_their_mean_size": 3.8}, "r²SCAN-D4 against ωB97M-V": {"on_each_member's_sign": {"agree": 3, "disagree": 0}, "on_each_pair's_order": {"agree": 3, "disagree": 0}, "mean_difference": 0.24, "mean_absolute_difference_as_percent_of_the_mean_size": 1.9, "mean_absolute_difference_in_changes_between_members_as_percent_of_their_mean_size": 14.7}, "B2GP-PLYP-D3(BJ) against ωB97M-V": {"on_each_member's_sign": {"agree": 3, "disagree": 0}, "on_each_pair's_order": {"agree": 3, "disagree": 0}, "mean_difference": -0.0133, "mean_absolute_difference_as_percent_of_the_mean_size": 0.5, "mean_absolute_difference_in_changes_between_members_as_percent_of_their_mean_size": 8.7}, "CCSD(T) against ωB97M-V": {"on_each_member's_sign": {"agree": 3, "disagree": 0}, "on_each_pair's_order": {"agree": 3, "disagree": 0}, "mean_difference": 0.0367, "mean_absolute_difference_as_percent_of_the_mean_size": 0.5, "mean_absolute_difference_in_changes_between_members_as_percent_of_their_mean_size": 8.2}}}, {"quantity": "the threshold at 0 K of dissociative attachment, with the electron on what remains, in eV", "methods_and_checks": ["A threshold is the least energy that an electron has to bring for the parts at rest, with no barrier or resonance calculated, and a negative one means that the step gives out energy. Single points in PySCF, in a triple-zeta basis with diffuse functions (quadruple zeta for CCSD(T)), on ωB97X-D3(BJ) structures, with a shared spin–orbit shift and, unless the value is vertical, zero-point energy. A member may never have been made. Each ion has the lowest form that any start reached. Other isomers weren't searched for, and may lie lower. Thresholds of attachment aren't checked against measurements."], "members": [{"member": "e⁻ + MoFCl → MoF⁻ + Cl", "note": "The methods disagree on the spin of MoF⁻: the septet is lower in r²SCAN-D4, by up to 0.07 eV. The relaxed MoF⁻ is taken as the quintet in every method.", "ωB97M-V": 3.22, "PBE0-D3(BJ)": 3.39, "r²SCAN-D4": 3.46, "B2GP-PLYP-D3(BJ)": 3.31, "CCSD(T)": 3.11}, {"member": "e⁻ + MoOFCl → MoOF⁻ + Cl", "ωB97M-V": 2.99, "PBE0-D3(BJ)": 3.19, "r²SCAN-D4": 3.31, "B2GP-PLYP-D3(BJ)": 3.08, "CCSD(T)": 2.92}, {"member": "e⁻ + MoO2FCl → MoO2F⁻ + Cl", "ωB97M-V": 1.83, "PBE0-D3(BJ)": 2.11, "r²SCAN-D4": 2.37, "B2GP-PLYP-D3(BJ)": 2.23, "CCSD(T)": 1.93}], "agreement": {"margin": 0.05, "all methods": {"on_each_member's_sign": {"agree": 3, "disagree": 0}, "on_each_pair's_order": {"agree": 3, "disagree": 0}}, "PBE0-D3(BJ) against ωB97M-V": {"on_each_member's_sign": {"agree": 3, "disagree": 0}, "on_each_pair's_order": {"agree": 3, "disagree": 0}, "mean_difference": 0.217, "mean_absolute_difference_as_percent_of_the_mean_size": 8.1, "mean_absolute_difference_in_changes_between_members_as_percent_of_their_mean_size": 7.9}, "r²SCAN-D4 against ωB97M-V": {"on_each_member's_sign": {"agree": 3, "disagree": 0}, "on_each_pair's_order": {"agree": 3, "disagree": 0}, "mean_difference": 0.367, "mean_absolute_difference_as_percent_of_the_mean_size": 13.7, "mean_absolute_difference_in_changes_between_members_as_percent_of_their_mean_size": 21.6}, "B2GP-PLYP-D3(BJ) against ωB97M-V": {"on_each_member's_sign": {"agree": 3, "disagree": 0}, "on_each_pair's_order": {"agree": 3, "disagree": 0}, "mean_difference": 0.193, "mean_absolute_difference_as_percent_of_the_mean_size": 7.2, "mean_absolute_difference_in_changes_between_members_as_percent_of_their_mean_size": 22.3}, "CCSD(T) against ωB97M-V": {"on_each_member's_sign": {"agree": 3, "disagree": 0}, "on_each_pair's_order": {"agree": 3, "disagree": 0}, "mean_difference": -0.0267, "mean_absolute_difference_as_percent_of_the_mean_size": 3.5, "mean_absolute_difference_in_changes_between_members_as_percent_of_their_mean_size": 15.1}}}]}